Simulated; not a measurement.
{"material": "amorphous Ca₂Nb₂O₇ on 4H-SiC", "family": "amorphous insulators on GaN and silicon carbide", "design": {"channel": "4H-SiC", "host": "Nb", "guest": "Ca", "share": 0.5, "nitrogen": 0}, "what": "one periodic stack of amorphous Ca₂Nb₂O₇ and 4H-SiC(0001), with two interfaces", "formula": "Ca18Nb18C120H24O75Si120", "method": "Quenched from the melt with the learned potential PET-MAD, and partly relaxed in r²SCAN with the channel's inner planes held. The barriers use this stack's line-up, HSE06 edges for the channel, and dielectric-dependent PBE0 edges for the vibrating glass. The channel is two mirrored halves, whose backs are capped with hydrogen and face each other across a gap.", "check_against_measurements": {"summary": "Barriers for holes were compared with 18 photoemission values from three groups, mostly of simple oxides on GaN. A change of insulator within one group's values was 0.63 eV off, against 1.03 eV for predicting no change, but among the metal oxides alone it was hardly better than predicting no change. Barriers for electrons failed the same check (1.6 eV off, no better than no change), and oxynitrides, the interface's own dipole and the other properties are unchecked.", "properties": {"barrier for holes": {"bar": "missed, with an error in a change of 0.63 eV, where 0.5 was allowed and predicting no change gives 1.03", "least_change_taken_as_resolved": "0.65 eV"}}, "failed": {"barrier for electrons": "an error in a change of 1.63 eV, against a bar of 0.50 and 1.60 for predicting no change"}}, "known_limit": "Against 12 measured cases on GaN and SiC, ten of this method's conduction edges were within about 0.8 eV, as often high as low. MgO's was about 3 eV too low, and that of an oxide of Al and Ti 1.5 eV too high. So a change in the barrier for electrons between insulators was no better than predicting none.", "caveats": ["By our own rule, a cell is partly crystallised if its cations' strongest Bragg peak is over half a perfect crystal's. Glassy ones have 0.15 to 0.4 of it, and some lie between.", "The hybrid's gaps of these glasses can miss those of real films by about 2 eV either way. Silica's is 9.9 eV against a measured 8.9 (Afanas'ev and Stesmans, 2000), and MgO's barriers on GaN are 2.3 eV for holes and 0.1 for electrons, against a measured 1.2 and 2.8 (Supardan and colleagues, 2019)."], "quench_ps": 13.8, "partly_crystallised": false, "strongest_bragg_peak_of_the_cations": 0.252, "barriers_ev": {"electrons": -0.23, "holes": 3.095}, "r2scan_gap_at_one_k_point_ev": 1.709, "largest_force_left_ev_angstrom": 0.147, "structure_from_learned_potential": {"lattice_angstrom": [[9.228, 5.328, 0.0], [-9.228, 5.328, 0.0], [0.0, 0.0, 50.377]], "sites_fractional": [["Si", 0.0023, 0.4988, 0.5449], ["Si", 0.1659, 0.8351, 0.5452], ["Si", 0.0073, 0.0055, 0.5437], ["Si", 0.1706, 0.3307, 0.5443], ["Si", 0.3326, 0.6664, 0.5454], ["Si", 0.338, 0.1698, 0.5435], ["Si", 0.5021, 0.5055, 0.5438], ["Si", 0.6701, 0.8374, 0.5442], ["Si", 0.5, 0.0047, 0.5445], ["Si", 0.6689, 0.336, 0.5424], ["Si", 0.8363, 0.6702, 0.5441], ["Si", 0.8325, 0.1663, 0.5443], ["C", 0.1677, 0.6676, 0.5323], ["C", 0.3346, 0.002, 0.5316], ["C", 0.1721, 0.1684, 0.5307], ["C", 0.3336, 0.5016, 0.5317], ["C", 0.5008, 0.8358, 0.5328], ["C", 0.5023, 0.3377, 0.5314], ["C", 0.6689, 0.6707, 0.5315], ["C", 0.8368, 0.0021, 0.5319], ["C", 0.6675, 0.1677, 0.5312], ["C", 0.8366, 0.5022, 0.5316], ["C", 0.0016, 0.8364, 0.5314], ["C", 0.0018, 0.3314, 0.5323], ["Si", 0.1669, 0.6668, 0.4947], ["Si", 0.3333, 0.0001, 0.4942], ["Si", 0.1676, 0.1668, 0.4938], ["Si", 0.333, 0.5004, 0.4943], ["Si", 0.4996, 0.8335, 0.4946], ["Si", 0.5, 0.3341, 0.4939], ["Si", 0.667, 0.6676, 0.4941], ["Si", 0.8339, 0.0002, 0.4942], ["Si", 0.6667, 0.1665, 0.4939], ["Si", 0.8343, 0.5007, 0.4941], ["Si", 0.0004, 0.8339, 0.4942], ["Si", 0.0003, 0.3329, 0.4945], ["C", 0.1667, 0.5, 0.4816], ["C", 0.3333, 0.8333, 0.4816], ["C", 0.1667, 1.0, 0.4816], ["C", 0.3333, 0.3333, 0.4816], ["C", 0.5, 0.6667, 0.4816], ["C", 0.5, 0.1667, 0.4816], ["C", 0.6667, 0.5, 0.4816], ["C", 0.8333, 0.8333, 0.4816], ["C", 0.6667, 1.0, 0.4816], ["C", 0.8333, 0.3333, 0.4816], ["C", 0.0, 0.6667, 0.4816], ["C", 0.0, 0.1667, 0.4816], ["Si", 0.1667, 0.5, 0.444], ["Si", 0.3333, 0.8333, 0.444], ["Si", 0.1667, 1.0, 0.444], ["Si", 0.3333, 0.3333, 0.444], ["Si", 0.5, 0.6667, 0.444], ["Si", 0.5, 0.1667, 0.444], ["Si", 0.6667, 0.5, 0.444], ["Si", 0.8333, 0.8333, 0.444], ["Si", 0.6667, 1.0, 0.444], ["Si", 0.8333, 0.3333, 0.444], ["Si", 0.0, 0.6667, 0.444], ["Si", 0.0, 0.1667, 0.444], ["C", 0.1667, 0.6667, 0.4315], ["C", 0.3333, 0.0, 0.4315], ["C", 0.1667, 0.1667, 0.4315], ["C", 0.3333, 0.5, 0.4315], ["C", 0.5, 0.8333, 0.4315], ["C", 0.5, 0.3333, 0.4315], ["C", 0.6667, 0.6667, 0.4315], ["C", 0.8333, 0.0, 0.4315], ["C", 0.6667, 0.1667, 0.4315], ["C", 0.8333, 0.5, 0.4315], ["C", 0.0, 0.8333, 0.4315], ["C", 0.0, 0.3333, 0.4315], ["Si", 0.1667, 0.6667, 0.394], ["Si", 0.3333, 0.0, 0.394], ["Si", 0.1667, 0.1667, 0.394], ["Si", 0.3333, 0.5, 0.394], ["Si", 0.5, 0.8333, 0.394], ["Si", 0.5, 0.3333, 0.394], ["Si", 0.6667, 0.6667, 0.394], ["Si", 0.8333, 0.0, 0.394], ["Si", 0.6667, 0.1667, 0.394], ["Si", 0.8333, 0.5, 0.394], ["Si", 0.0, 0.8333, 0.394], ["Si", 0.0, 0.3333, 0.394], ["C", 1.0, 0.5, 0.3817], ["C", 0.1667, 0.8333, 0.3817], ["C", 0.0, 0.0, 0.3817], ["C", 0.1667, 0.3333, 0.3817], ["C", 0.3333, 0.6667, 0.3817], ["C", 0.3333, 0.1667, 0.3817], ["C", 0.5, 0.5, 0.3817], ["C", 0.6667, 0.8333, 0.3817], ["C", 0.5, 1.0, 0.3817], ["C", 0.6667, 0.3333, 0.3817], ["C", 0.8333, 0.6667, 0.3817], ["C", 0.8333, 0.1667, 0.3817], ["Si", 1.0, 0.5, 0.3441], ["Si", 0.1667, 0.8333, 0.3441], ["Si", 0.0, 0.0, 0.3441], ["Si", 0.1667, 0.3333, 0.3441], ["Si", 0.3333, 0.6667, 0.3441], ["Si", 0.3333, 0.1667, 0.3441], ["Si", 0.5, 0.5, 0.3441], ["Si", 0.6667, 0.8333, 0.3441], ["Si", 0.5, 1.0, 0.3441], ["Si", 0.6667, 0.3333, 0.3441], ["Si", 0.8333, 0.6667, 0.3441], ["Si", 0.8333, 0.1667, 0.3441], ["C", 0.1667, 0.6667, 0.3315], ["C", 0.3333, 0.0, 0.3315], ["C", 0.1667, 0.1667, 0.3315], ["C", 0.3333, 0.5, 0.3315], ["C", 0.5, 0.8333, 0.3315], ["C", 0.5, 0.3333, 0.3315], ["C", 0.6667, 0.6667, 0.3315], ["C", 0.8333, 0.0, 0.3315], ["C", 0.6667, 0.1667, 0.3315], ["C", 0.8333, 0.5, 0.3315], ["C", 0.0, 0.8333, 0.3315], ["C", 0.0, 0.3333, 0.3315], ["H", 0.1667, 0.6667, 0.3103], ["H", 0.3333, 0.0, 0.3103], ["H", 0.1667, 0.1667, 0.3103], ["H", 0.3333, 0.5, 0.3103], ["H", 0.5, 0.8333, 0.3103], ["H", 0.5, 0.3333, 0.3103], ["H", 0.6667, 0.6667, 0.3103], ["H", 0.8333, 0.0, 0.3103], ["H", 0.6667, 0.1667, 0.3103], ["H", 0.8333, 0.5, 0.3103], ["H", 0.0, 0.8333, 0.3103], ["H", 0.0, 0.3333, 0.3103], ["Si", 0.0, 0.4998, 0.9993], ["Si", 0.1718, 0.8394, 0.9986], ["Si", 0.9983, 0.9984, 0.9995], ["Si", 0.1651, 0.336, 0.9979], ["Si", 0.337, 0.6674, 0.9998], ["Si", 0.3352, 0.1686, 0.9999], ["Si", 0.502, 0.4996, 0.9993], ["Si", 0.6677, 0.8351, 0.0001], ["Si", 0.5006, 0.0012, 0.0004], ["Si", 0.6679, 0.3314, 0.0014], ["Si", 0.8348, 0.666, 0.9991], ["Si", 0.8351, 0.1671, 1.0], ["C", 0.1686, 0.6687, 0.011], ["C", 0.3355, 0.0024, 0.0127], ["C", 0.1657, 0.1682, 0.011], ["C", 0.3334, 0.4991, 0.0117], ["C", 0.501, 0.8342, 0.0126], ["C", 0.5007, 0.3338, 0.0129], ["C", 0.6681, 0.6681, 0.0119], ["C", 0.8342, 0.0005, 0.0125], ["C", 0.6682, 0.1644, 0.013], ["C", 0.8355, 0.501, 0.0127], ["C", 0.0022, 0.8341, 0.0118], ["C", 0.0005, 0.3342, 0.0122], ["Si", 0.1668, 0.6671, 0.0493], ["Si", 0.3336, 0.0004, 0.0499], ["Si", 0.1663, 0.1672, 0.0492], ["Si", 0.3331, 0.4995, 0.0495], ["Si", 0.5002, 0.8334, 0.05], ["Si", 0.4998, 0.3334, 0.05], ["Si", 0.6669, 0.6669, 0.0495], ["Si", 0.8335, 0.0, 0.0499], ["Si", 0.6669, 0.166, 0.0502], ["Si", 0.8341, 0.5005, 0.0499], ["Si", 0.0005, 0.8335, 0.0495], ["Si", 0.0002, 0.3335, 0.0497], ["C", 0.1667, 0.5, 0.0624], ["C", 0.3333, 0.8333, 0.0624], ["C", 0.1667, 1.0, 0.0624], ["C", 0.3333, 0.3333, 0.0624], ["C", 0.5, 0.6667, 0.0624], ["C", 0.5, 0.1667, 0.0624], ["C", 0.6667, 0.5, 0.0624], ["C", 0.8333, 0.8333, 0.0624], ["C", 0.6667, 1.0, 0.0624], ["C", 0.8333, 0.3333, 0.0624], ["C", 0.0, 0.6667, 0.0624], ["C", 0.0, 0.1667, 0.0624], ["Si", 0.1667, 0.5, 0.1], ["Si", 0.3333, 0.8333, 0.1], ["Si", 0.1667, 1.0, 0.1], ["Si", 0.3333, 0.3333, 0.1], ["Si", 0.5, 0.6667, 0.1], ["Si", 0.5, 0.1667, 0.1], ["Si", 0.6667, 0.5, 0.1], ["Si", 0.8333, 0.8333, 0.1], ["Si", 0.6667, 1.0, 0.1], ["Si", 0.8333, 0.3333, 0.1], ["Si", 0.0, 0.6667, 0.1], ["Si", 0.0, 0.1667, 0.1], ["C", 0.1667, 0.6667, 0.1125], ["C", 0.3333, 0.0, 0.1125], ["C", 0.1667, 0.1667, 0.1125], ["C", 0.3333, 0.5, 0.1125], ["C", 0.5, 0.8333, 0.1125], ["C", 0.5, 0.3333, 0.1125], ["C", 0.6667, 0.6667, 0.1125], ["C", 0.8333, 0.0, 0.1125], ["C", 0.6667, 0.1667, 0.1125], ["C", 0.8333, 0.5, 0.1125], ["C", 0.0, 0.8333, 0.1125], ["C", 0.0, 0.3333, 0.1125], ["Si", 0.1667, 0.6667, 0.15], ["Si", 0.3333, 0.0, 0.15], ["Si", 0.1667, 0.1667, 0.15], ["Si", 0.3333, 0.5, 0.15], ["Si", 0.5, 0.8333, 0.15], ["Si", 0.5, 0.3333, 0.15], ["Si", 0.6667, 0.6667, 0.15], ["Si", 0.8333, 0.0, 0.15], ["Si", 0.6667, 0.1667, 0.15], ["Si", 0.8333, 0.5, 0.15], ["Si", 0.0, 0.8333, 0.15], ["Si", 0.0, 0.3333, 0.15], ["C", 1.0, 0.5, 0.1623], ["C", 0.1667, 0.8333, 0.1623], ["C", 0.0, 0.0, 0.1623], ["C", 0.1667, 0.3333, 0.1623], ["C", 0.3333, 0.6667, 0.1623], ["C", 0.3333, 0.1667, 0.1623], ["C", 0.5, 0.5, 0.1623], ["C", 0.6667, 0.8333, 0.1623], ["C", 0.5, 1.0, 0.1623], ["C", 0.6667, 0.3333, 0.1623], ["C", 0.8333, 0.6667, 0.1623], ["C", 0.8333, 0.1667, 0.1623], ["Si", 1.0, 0.5, 0.1999], ["Si", 0.1667, 0.8333, 0.1999], ["Si", 0.0, 0.0, 0.1999], ["Si", 0.1667, 0.3333, 0.1999], ["Si", 0.3333, 0.6667, 0.1999], ["Si", 0.3333, 0.1667, 0.1999], ["Si", 0.5, 0.5, 0.1999], ["Si", 0.6667, 0.8333, 0.1999], ["Si", 0.5, 1.0, 0.1999], ["Si", 0.6667, 0.3333, 0.1999], ["Si", 0.8333, 0.6667, 0.1999], ["Si", 0.8333, 0.1667, 0.1999], ["C", 0.1667, 0.6667, 0.2124], ["C", 0.3333, 0.0, 0.2124], ["C", 0.1667, 0.1667, 0.2124], ["C", 0.3333, 0.5, 0.2124], ["C", 0.5, 0.8333, 0.2124], ["C", 0.5, 0.3333, 0.2124], ["C", 0.6667, 0.6667, 0.2124], ["C", 0.8333, 0.0, 0.2124], ["C", 0.6667, 0.1667, 0.2124], ["C", 0.8333, 0.5, 0.2124], ["C", 0.0, 0.8333, 0.2124], ["C", 0.0, 0.3333, 0.2124], ["H", 0.1667, 0.6667, 0.2337], ["H", 0.3333, 0.0, 0.2337], ["H", 0.1667, 0.1667, 0.2337], ["H", 0.3333, 0.5, 0.2337], ["H", 0.5, 0.8333, 0.2337], ["H", 0.5, 0.3333, 0.2337], ["H", 0.6667, 0.6667, 0.2337], ["H", 0.8333, 0.0, 0.2337], ["H", 0.6667, 0.1667, 0.2337], ["H", 0.8333, 0.5, 0.2337], ["H", 0.0, 0.8333, 0.2337], ["H", 0.0, 0.3333, 0.2337], ["O", 0.1807, 0.7873, 0.8645], ["O", 0.9096, 0.6813, 0.8963], ["O", 0.468, 0.6964, 0.9162], ["O", 0.1242, 0.2586, 0.6258], ["Nb", 0.4919, 0.8258, 0.9422], ["O", 0.826, 0.8472, 0.9189], ["Ca", 0.7368, 0.7072, 0.8175], ["Nb", 0.5453, 0.8725, 0.7896], ["O", 0.3345, 0.6609, 0.5783], ["O", 0.3967, 0.3268, 0.7199], ["O", 0.3036, 0.9135, 0.6535], ["Ca", 0.0321, 0.4421, 0.7188], ["O", 0.0005, 0.4863, 0.5769], ["O", 0.0259, 0.0255, 0.5762], ["O", 0.5638, 0.4661, 0.802], ["Nb", 0.1292, 0.7305, 0.6639], ["Ca", 0.3449, 0.9674, 0.8384], ["O", 0.3889, 0.8781, 0.8023], ["O", 0.0933, 0.0645, 0.7344], ["Nb", 0.8154, 0.5526, 0.7602], ["O", 0.9678, 0.7944, 0.832], ["Ca", 0.0811, 0.8541, 0.7245], ["O", 0.9755, 0.6118, 0.7383], ["O", 0.856, 0.3679, 0.9188], ["O", 0.3644, 0.8748, 0.9242], ["O", 0.7099, 0.8255, 0.8686], ["Ca", 0.0006, 0.8006, 0.9378], ["O", 0.5853, 0.5298, 0.9072], ["O", 0.0799, 0.9951, 0.6256], ["O", 0.1459, 0.6155, 0.6883], ["Ca", 0.671, 0.1779, 0.9398], ["O", 0.5058, 0.4958, 0.9672], ["O", 0.3695, 0.5291, 0.6262], ["O", 0.6673, 0.8526, 0.9671], ["Nb", 0.3353, 0.0755, 0.6772], ["O", 0.6419, 0.3861, 0.6227], ["O", 0.8568, 0.7088, 0.7788], ["O", 0.8131, 0.0157, 0.6263], ["O", 0.0398, 0.252, 0.6964], ["Ca", 0.8564, 0.5237, 0.6024], ["O", 0.8376, 0.6738, 0.576], ["O", 0.6693, 0.3206, 0.9699], ["O", 0.9712, 0.1777, 0.9238], ["O", 0.0335, 0.8098, 0.6806], ["O", 0.6034, 0.1204, 0.6223], ["Ca", 0.5238, 0.109, 0.7408], ["Ca", 0.5139, 0.4506, 0.6477], ["O", 0.4885, 0.1862, 0.9207], ["Ca", 0.3094, 0.8393, 0.6055], ["O", 0.4655, 0.1931, 0.7769], ["Ca", 0.15, 0.4606, 0.6053], ["Nb", 0.0109, 0.3739, 0.9378], ["O", 0.1639, 0.494, 0.9169], ["O", 0.5099, 0.2455, 0.6783], ["O", 0.1661, 0.8413, 0.5767], ["Nb", 0.5965, 0.4056, 0.7091], ["Nb", 0.7295, 0.6829, 0.8903], ["O", 0.1964, 0.3858, 0.7413], ["Ca", 0.6722, 0.4753, 0.9436], ["Ca", 0.8717, 0.8473, 0.6043], ["O", 0.5128, 0.6889, 0.7835], ["Nb", 0.1778, 0.1551, 0.604], ["O", 0.4775, 0.8979, 0.8628], ["Ca", 0.432, 0.4757, 0.7635], ["Ca", 0.744, 0.3357, 0.8724], ["O", 0.5044, 0.5222, 0.5761], ["Nb", 0.5904, 0.3089, 0.8023], ["Nb", 0.333, 0.0396, 0.939], ["O", 0.6626, 0.5382, 0.6834], ["O", 0.6704, 0.9807, 0.9251], ["O", 0.976, 0.9872, 0.9666], ["O", 0.7086, 0.3298, 0.7226], ["O", 0.496, 0.9969, 0.9674], ["O", 0.3275, 0.9958, 0.7099], ["O", 0.3493, 0.1791, 0.5767], ["O", 0.363, 0.1994, 0.6251], ["O", 0.1848, 0.8606, 0.9664], ["Nb", 0.9811, 0.6857, 0.8584], ["O", 0.8423, 0.1658, 0.967], ["O", 0.5022, 0.0203, 0.5774], ["Nb", 0.176, 0.2386, 0.7182], ["O", 0.6016, 0.9779, 0.759], ["O", 0.6923, 0.9405, 0.8182], ["O", 0.8358, 0.6603, 0.9671], ["O", 0.2067, 0.142, 0.6807], ["Nb", 0.6675, 0.9643, 0.8556], ["Nb", 0.6798, 0.0138, 0.6039], ["O", 0.3339, 0.1634, 0.9675], ["O", 0.7741, 0.1454, 0.8674], ["O", 0.002, 0.4906, 0.9666], ["O", 0.1821, 0.0004, 0.9187], ["O", 0.7309, 0.5923, 0.8582], ["O", 0.8096, 0.1465, 0.5768], ["O", 0.6483, 0.5328, 0.7414], ["O", 0.1797, 0.3156, 0.5764], ["O", 0.9323, 0.5016, 0.85], ["O", 0.0698, 0.6348, 0.6312], ["Ca", 0.2976, 0.7127, 0.8908], ["O", 0.3598, 0.677, 0.9671], ["Nb", 0.8489, 0.0036, 0.9403], ["Nb", 0.5276, 0.2238, 0.6037], ["Nb", 0.5097, 0.6544, 0.6036], ["O", 0.5166, 0.8339, 0.6163], ["O", 0.6615, 0.6658, 0.6227], ["O", 0.5574, 0.2114, 0.8347], ["O", 0.6747, 0.8463, 0.5775], ["Ca", 0.3526, 0.4704, 0.9364], ["Ca", 0.0021, 0.1051, 0.6581], ["O", 0.6619, 0.3311, 0.575], ["O", 0.7763, 0.3952, 0.784], ["O", 0.1576, 0.3483, 0.9653]]}, "structure_after_r2scan": {"lattice_angstrom": [[9.228, 5.328, 0.0], [-9.228, 5.328, 0.0], [0.0, 0.0, 50.377]], "sites_fractional": [["Si", 0.0006, 0.4978, 0.5447], ["Si", 0.1639, 0.8333, 0.545], ["Si", 0.0049, 0.0036, 0.5432], ["Si", 0.1686, 0.329, 0.544], ["Si", 0.3305, 0.6649, 0.5449], ["Si", 0.3356, 0.1674, 0.5431], ["Si", 0.5001, 0.5037, 0.5437], ["Si", 0.6677, 0.8355, 0.5438], ["Si", 0.4978, 0.0025, 0.5443], ["Si", 0.6667, 0.3344, 0.5423], ["Si", 0.8342, 0.6686, 0.544], ["Si", 0.8305, 0.165, 0.5441], ["C", 0.166, 0.6664, 0.5322], ["C", 0.3326, 0.9999, 0.5316], ["C", 0.17, 0.1667, 0.5306], ["C", 0.3319, 0.4999, 0.5317], ["C", 0.499, 0.8342, 0.5327], ["C", 0.5005, 0.3363, 0.5314], ["C", 0.6671, 0.669, 0.5315], ["C", 0.8346, 0.0008, 0.5319], ["C", 0.6658, 0.1666, 0.5313], ["C", 0.8346, 0.5008, 0.5317], ["C", 0.9998, 0.8348, 0.5314], ["C", 0.0001, 0.3303, 0.5323], ["Si", 0.1666, 0.6665, 0.4946], ["Si", 0.3329, 0.9996, 0.4942], ["Si", 0.1673, 0.1665, 0.4936], ["Si", 0.3327, 0.5, 0.4942], ["Si", 0.4993, 0.8333, 0.4945], ["Si", 0.4998, 0.334, 0.4939], ["Si", 0.6668, 0.6673, 0.4941], ["Si", 0.8335, 0.9999, 0.4941], ["Si", 0.6664, 0.1664, 0.4939], ["Si", 0.834, 0.5004, 0.4941], ["Si", 0.0001, 0.8335, 0.4941], ["Si", 1.0, 0.3326, 0.4944], ["C", 0.1667, 0.5, 0.4816], ["C", 0.3333, 0.8333, 0.4816], ["C", 0.1667, 1.0, 0.4816], ["C", 0.3333, 0.3333, 0.4816], ["C", 0.5, 0.6667, 0.4816], ["C", 0.5, 0.1667, 0.4816], ["C", 0.6667, 0.5, 0.4816], ["C", 0.8333, 0.8333, 0.4816], ["C", 0.6667, 1.0, 0.4816], ["C", 0.8333, 0.3333, 0.4816], ["C", 0.0, 0.6667, 0.4816], ["C", 0.0, 0.1667, 0.4816], ["Si", 0.1667, 0.5, 0.444], ["Si", 0.3333, 0.8333, 0.444], ["Si", 0.1667, 1.0, 0.444], ["Si", 0.3333, 0.3333, 0.444], ["Si", 0.5, 0.6667, 0.444], ["Si", 0.5, 0.1667, 0.444], ["Si", 0.6667, 0.5, 0.444], ["Si", 0.8333, 0.8333, 0.444], ["Si", 0.6667, 1.0, 0.444], ["Si", 0.8333, 0.3333, 0.444], ["Si", 0.0, 0.6667, 0.444], ["Si", 0.0, 0.1667, 0.444], ["C", 0.1667, 0.6667, 0.4315], ["C", 0.3333, 0.0, 0.4315], ["C", 0.1667, 0.1667, 0.4315], ["C", 0.3333, 0.5, 0.4315], ["C", 0.5, 0.8333, 0.4315], ["C", 0.5, 0.3333, 0.4315], ["C", 0.6667, 0.6667, 0.4315], ["C", 0.8333, 0.0, 0.4315], ["C", 0.6667, 0.1667, 0.4315], ["C", 0.8333, 0.5, 0.4315], ["C", 0.0, 0.8333, 0.4315], ["C", 0.0, 0.3333, 0.4315], ["Si", 0.1667, 0.6667, 0.394], ["Si", 0.3333, 0.0, 0.394], ["Si", 0.1667, 0.1667, 0.394], ["Si", 0.3333, 0.5, 0.394], ["Si", 0.5, 0.8333, 0.394], ["Si", 0.5, 0.3333, 0.394], ["Si", 0.6667, 0.6667, 0.394], ["Si", 0.8333, 0.0, 0.394], ["Si", 0.6667, 0.1667, 0.394], ["Si", 0.8333, 0.5, 0.394], ["Si", 0.0, 0.8333, 0.394], ["Si", 0.0, 0.3333, 0.394], ["C", 1.0, 0.5, 0.3817], ["C", 0.1667, 0.8333, 0.3817], ["C", 0.0, 0.0, 0.3817], ["C", 0.1667, 0.3333, 0.3817], ["C", 0.3333, 0.6667, 0.3817], ["C", 0.3333, 0.1667, 0.3817], ["C", 0.5, 0.5, 0.3817], ["C", 0.6667, 0.8333, 0.3817], ["C", 0.5, 1.0, 0.3817], ["C", 0.6667, 0.3333, 0.3817], ["C", 0.8333, 0.6667, 0.3817], ["C", 0.8333, 0.1667, 0.3817], ["Si", 1.0, 0.5, 0.3441], ["Si", 0.1667, 0.8333, 0.3441], ["Si", 0.0, 0.0, 0.3441], ["Si", 0.1667, 0.3333, 0.3441], ["Si", 0.3333, 0.6667, 0.3441], ["Si", 0.3333, 0.1667, 0.3441], ["Si", 0.5, 0.5, 0.3441], ["Si", 0.6667, 0.8333, 0.3441], ["Si", 0.5, 1.0, 0.3441], ["Si", 0.6667, 0.3333, 0.3441], ["Si", 0.8333, 0.6667, 0.3441], ["Si", 0.8333, 0.1667, 0.3441], ["C", 0.1667, 0.6667, 0.3315], ["C", 0.3333, 0.0, 0.3315], ["C", 0.1667, 0.1667, 0.3315], ["C", 0.3333, 0.5, 0.3315], ["C", 0.5, 0.8333, 0.3315], ["C", 0.5, 0.3333, 0.3315], ["C", 0.6667, 0.6667, 0.3315], ["C", 0.8333, 0.0, 0.3315], ["C", 0.6667, 0.1667, 0.3315], ["C", 0.8333, 0.5, 0.3315], ["C", 0.0, 0.8333, 0.3315], ["C", 0.0, 0.3333, 0.3315], ["H", 0.1667, 0.6667, 0.3103], ["H", 0.3333, 0.0, 0.3103], ["H", 0.1667, 0.1667, 0.3103], ["H", 0.3333, 0.5, 0.3103], ["H", 0.5, 0.8333, 0.3103], ["H", 0.5, 0.3333, 0.3103], ["H", 0.6667, 0.6667, 0.3103], ["H", 0.8333, 0.0, 0.3103], ["H", 0.6667, 0.1667, 0.3103], ["H", 0.8333, 0.5, 0.3103], ["H", 0.0, 0.8333, 0.3103], ["H", 0.0, 0.3333, 0.3103], ["Si", 0.9995, 0.499, 0.9998], ["Si", 0.1705, 0.8384, 0.9986], ["Si", 0.9979, 0.9973, 0.9999], ["Si", 0.1655, 0.3351, 0.9986], ["Si", 0.3368, 0.6665, 0.0002], ["Si", 0.336, 0.1679, 0.9997], ["Si", 0.5029, 0.5, 0.9993], ["Si", 0.6672, 0.8349, 0.0009], ["Si", 0.4982, 0.9987, 0.001], ["Si", 0.6674, 0.3351, 0.0018], ["Si", 0.8354, 0.6665, 0.9996], ["Si", 0.8368, 0.1674, 0.001], ["C", 0.1684, 0.6683, 0.0108], ["C", 0.3342, 0.0016, 0.0127], ["C", 0.1664, 0.1671, 0.0108], ["C", 0.334, 0.4989, 0.0118], ["C", 0.5004, 0.8334, 0.013], ["C", 0.4994, 0.3335, 0.013], ["C", 0.6684, 0.6682, 0.012], ["C", 0.8343, 0.0002, 0.0129], ["C", 0.6678, 0.1654, 0.0125], ["C", 0.836, 0.5015, 0.013], ["C", 0.0023, 0.834, 0.012], ["C", 0.0013, 0.3344, 0.0127], ["Si", 0.1667, 0.667, 0.0493], ["Si", 0.3332, 0.0002, 0.05], ["Si", 0.1666, 0.1668, 0.0493], ["Si", 0.3332, 0.4994, 0.0496], ["Si", 0.4999, 0.8331, 0.0503], ["Si", 0.4993, 0.3332, 0.0501], ["Si", 0.6669, 0.6668, 0.0497], ["Si", 0.8335, 0.9998, 0.0502], ["Si", 0.6668, 0.1661, 0.0501], ["Si", 0.8342, 0.5006, 0.0501], ["Si", 0.0005, 0.8334, 0.0496], ["Si", 0.0003, 0.3336, 0.05], ["C", 0.1667, 0.5, 0.0624], ["C", 0.3333, 0.8333, 0.0624], ["C", 0.1667, 1.0, 0.0624], ["C", 0.3333, 0.3333, 0.0624], ["C", 0.5, 0.6667, 0.0624], ["C", 0.5, 0.1667, 0.0624], ["C", 0.6667, 0.5, 0.0624], ["C", 0.8333, 0.8333, 0.0624], ["C", 0.6667, 1.0, 0.0624], ["C", 0.8333, 0.3333, 0.0624], ["C", 0.0, 0.6667, 0.0624], ["C", 0.0, 0.1667, 0.0624], ["Si", 0.1667, 0.5, 0.1], ["Si", 0.3333, 0.8333, 0.1], ["Si", 0.1667, 1.0, 0.1], ["Si", 0.3333, 0.3333, 0.1], ["Si", 0.5, 0.6667, 0.1], ["Si", 0.5, 0.1667, 0.1], ["Si", 0.6667, 0.5, 0.1], ["Si", 0.8333, 0.8333, 0.1], ["Si", 0.6667, 1.0, 0.1], ["Si", 0.8333, 0.3333, 0.1], ["Si", 0.0, 0.6667, 0.1], ["Si", 0.0, 0.1667, 0.1], ["C", 0.1667, 0.6667, 0.1125], ["C", 0.3333, 0.0, 0.1125], ["C", 0.1667, 0.1667, 0.1125], ["C", 0.3333, 0.5, 0.1125], ["C", 0.5, 0.8333, 0.1125], ["C", 0.5, 0.3333, 0.1125], ["C", 0.6667, 0.6667, 0.1125], ["C", 0.8333, 0.0, 0.1125], ["C", 0.6667, 0.1667, 0.1125], ["C", 0.8333, 0.5, 0.1125], ["C", 0.0, 0.8333, 0.1125], ["C", 0.0, 0.3333, 0.1125], ["Si", 0.1667, 0.6667, 0.15], ["Si", 0.3333, 0.0, 0.15], ["Si", 0.1667, 0.1667, 0.15], ["Si", 0.3333, 0.5, 0.15], ["Si", 0.5, 0.8333, 0.15], ["Si", 0.5, 0.3333, 0.15], ["Si", 0.6667, 0.6667, 0.15], ["Si", 0.8333, 0.0, 0.15], ["Si", 0.6667, 0.1667, 0.15], ["Si", 0.8333, 0.5, 0.15], ["Si", 0.0, 0.8333, 0.15], ["Si", 0.0, 0.3333, 0.15], ["C", 1.0, 0.5, 0.1623], ["C", 0.1667, 0.8333, 0.1623], ["C", 0.0, 0.0, 0.1623], ["C", 0.1667, 0.3333, 0.1623], ["C", 0.3333, 0.6667, 0.1623], ["C", 0.3333, 0.1667, 0.1623], ["C", 0.5, 0.5, 0.1623], ["C", 0.6667, 0.8333, 0.1623], ["C", 0.5, 1.0, 0.1623], ["C", 0.6667, 0.3333, 0.1623], ["C", 0.8333, 0.6667, 0.1623], ["C", 0.8333, 0.1667, 0.1623], ["Si", 1.0, 0.5, 0.1999], ["Si", 0.1667, 0.8333, 0.1999], ["Si", 0.0, 0.0, 0.1999], ["Si", 0.1667, 0.3333, 0.1999], ["Si", 0.3333, 0.6667, 0.1999], ["Si", 0.3333, 0.1667, 0.1999], ["Si", 0.5, 0.5, 0.1999], ["Si", 0.6667, 0.8333, 0.1999], ["Si", 0.5, 1.0, 0.1999], ["Si", 0.6667, 0.3333, 0.1999], ["Si", 0.8333, 0.6667, 0.1999], ["Si", 0.8333, 0.1667, 0.1999], ["C", 0.1667, 0.6667, 0.2124], ["C", 0.3333, 0.0, 0.2124], ["C", 0.1667, 0.1667, 0.2124], ["C", 0.3333, 0.5, 0.2124], ["C", 0.5, 0.8333, 0.2124], ["C", 0.5, 0.3333, 0.2124], ["C", 0.6667, 0.6667, 0.2124], ["C", 0.8333, 0.0, 0.2124], ["C", 0.6667, 0.1667, 0.2124], ["C", 0.8333, 0.5, 0.2124], ["C", 0.0, 0.8333, 0.2124], ["C", 0.0, 0.3333, 0.2124], ["H", 0.1667, 0.6667, 0.2337], ["H", 0.3333, 0.0, 0.2337], ["H", 0.1667, 0.1667, 0.2337], ["H", 0.3333, 0.5, 0.2337], ["H", 0.5, 0.8333, 0.2337], ["H", 0.5, 0.3333, 0.2337], ["H", 0.6667, 0.6667, 0.2337], ["H", 0.8333, 0.0, 0.2337], ["H", 0.6667, 0.1667, 0.2337], ["H", 0.8333, 0.5, 0.2337], ["H", 0.0, 0.8333, 0.2337], ["H", 0.0, 0.3333, 0.2337], ["O", 0.1087, 0.7148, 0.8722], ["O", 0.8475, 0.6485, 0.9013], ["O", 0.4845, 0.6966, 0.9167], ["O", 0.1188, 0.2527, 0.626], ["Nb", 0.4927, 0.8233, 0.9428], ["O", 0.8112, 0.8424, 0.9205], ["Ca", 0.7313, 0.681, 0.8146], ["Nb", 0.4708, 0.8023, 0.7875], ["O", 0.3316, 0.6596, 0.578], ["O", 0.3403, 0.2673, 0.722], ["O", 0.2898, 0.8616, 0.6602], ["Ca", 0.9982, 0.3827, 0.7196], ["O", 0.9977, 0.4857, 0.5767], ["O", 0.0211, 0.0225, 0.5759], ["O", 0.5232, 0.4444, 0.8076], ["Nb", 0.1143, 0.6747, 0.6661], ["Ca", 0.2363, 0.8824, 0.8369], ["O", 0.3247, 0.8279, 0.8002], ["O", 0.0275, 0.9919, 0.7368], ["Nb", 0.7569, 0.4724, 0.7589], ["O", 0.9599, 0.7518, 0.8327], ["Ca", 0.0183, 0.7793, 0.7314], ["O", 0.9234, 0.5301, 0.7388], ["O", 0.8485, 0.3452, 0.9203], ["O", 0.3563, 0.86, 0.925], ["O", 0.659, 0.8359, 0.8758], ["Ca", 0.9954, 0.7985, 0.9373], ["O", 0.5507, 0.502, 0.907], ["O", 0.0773, 0.9902, 0.6248], ["O", 0.1199, 0.5426, 0.6876], ["Ca", 0.6687, 0.1782, 0.9459], ["O", 0.5094, 0.4982, 0.9673], ["O", 0.3605, 0.5326, 0.6255], ["O", 0.6659, 0.8541, 0.9679], ["Nb", 0.2799, 0.9939, 0.686], ["O", 0.6374, 0.3828, 0.6235], ["O", 0.8209, 0.6467, 0.7747], ["O", 0.8055, 0.0095, 0.6258], ["O", 0.9932, 0.1896, 0.6977], ["Ca", 0.8494, 0.5177, 0.6017], ["O", 0.8332, 0.6708, 0.576], ["O", 0.6676, 0.3362, 0.9702], ["O", 0.9766, 0.1719, 0.9244], ["O", 0.0343, 0.7643, 0.6854], ["O", 0.599, 0.1192, 0.6223], ["Ca", 0.4636, 0.065, 0.7472], ["Ca", 0.4965, 0.4454, 0.6452], ["O", 0.4952, 0.1653, 0.919], ["Ca", 0.302, 0.8304, 0.6051], ["O", 0.3967, 0.189, 0.7766], ["Ca", 0.1403, 0.4517, 0.6047], ["Nb", 0.0101, 0.3654, 0.9393], ["O", 0.1633, 0.4843, 0.9182], ["O", 0.4619, 0.1562, 0.6884], ["O", 0.1621, 0.8373, 0.5768], ["Nb", 0.5368, 0.3418, 0.7111], ["Nb", 0.6803, 0.682, 0.8945], ["O", 0.1374, 0.3099, 0.7435], ["Ca", 0.682, 0.4891, 0.9425], ["Ca", 0.8656, 0.8442, 0.6033], ["O", 0.4106, 0.6218, 0.775], ["Nb", 0.1735, 0.1527, 0.603], ["O", 0.4053, 0.844, 0.8585], ["Ca", 0.3699, 0.4037, 0.764], ["Ca", 0.6805, 0.2635, 0.8831], ["O", 0.5011, 0.5199, 0.5762], ["Nb", 0.5184, 0.2704, 0.8052], ["Nb", 0.3319, 0.031, 0.939], ["O", 0.6031, 0.4691, 0.6847], ["O", 0.668, 0.989, 0.927], ["O", 0.9733, 0.9843, 0.9669], ["O", 0.6562, 0.2839, 0.7296], ["O", 0.4888, 0.9894, 0.968], ["O", 0.2666, 0.9256, 0.72], ["O", 0.3444, 0.1742, 0.5764], ["O", 0.3605, 0.2097, 0.6239], ["O", 0.1821, 0.8598, 0.9662], ["Nb", 0.9131, 0.6378, 0.8636], ["O", 0.8484, 0.1675, 0.9678], ["O", 0.4983, 0.0144, 0.5774], ["Nb", 0.1177, 0.1643, 0.7201], ["O", 0.5524, 0.9345, 0.7611], ["O", 0.6149, 0.8403, 0.8162], ["O", 0.8395, 0.6634, 0.9676], ["O", 0.1635, 0.0775, 0.6844], ["Nb", 0.5972, 0.9167, 0.851], ["Nb", 0.6737, 0.0122, 0.6033], ["O", 0.3389, 0.161, 0.9669], ["O", 0.6957, 0.1076, 0.8561], ["O", 0.9992, 0.486, 0.9669], ["O", 0.183, 0.9969, 0.9186], ["O", 0.7115, 0.6395, 0.8597], ["O", 0.8068, 0.1452, 0.5769], ["O", 0.5948, 0.4784, 0.7421], ["O", 0.1768, 0.3123, 0.5763], ["O", 0.8272, 0.4473, 0.8564], ["O", 0.0534, 0.6041, 0.632], ["Ca", 0.2766, 0.6901, 0.8928], ["O", 0.3612, 0.6758, 0.9674], ["Nb", 0.8465, 0.0041, 0.9415], ["Nb", 0.5234, 0.2236, 0.6035], ["Nb", 0.5034, 0.6546, 0.6027], ["O", 0.5108, 0.833, 0.6164], ["O", 0.6525, 0.6634, 0.6227], ["O", 0.445, 0.1443, 0.8329], ["O", 0.6687, 0.8432, 0.5774], ["Ca", 0.3512, 0.4583, 0.937], ["Ca", 0.9909, 0.0888, 0.6562], ["O", 0.6589, 0.329, 0.5752], ["O", 0.704, 0.3314, 0.787], ["O", 0.1565, 0.3444, 0.966]]}, "definitions": "The barrier for holes is the channel's valence edge less the insulator's, and that for electrons is the insulator's conduction edge less the channel's. By our own rule, the glass's valence edge passes over one filled level for every 20 anions, which in oxides usually puts it 0.2 to 0.7 eV under the highest, and with nitrogen can put it further. Its conduction edge passes over up to as many empty levels that are spread over fewer than ten atoms.", "run_times": ["r²SCAN and HSE06 on the channel's crystal (8 atoms): 8 s on 16 vCPUs (Intel Xeon).", "melt, quench and vibrations of the glass with PET-MAD, 6 runs (99 atoms): 1,328 to 2,521 s each on 4 vCPUs (AMD EPYC, Intel Xeon).", "r²SCAN relaxation of the glass in the DFT code, 6 runs (99 atoms): 115 to 807 s each on 16 vCPUs (AMD EPYC, Intel Xeon).", "levels of the glass in the DFT code, once with HSE06 and twice with dielectric-dependent PBE0, 6 runs (99 atoms): 326 to 483 s each on 16 vCPUs (AMD EPYC, Intel Xeon).", "melt and quench of the insulator on the channel with PET-MAD, 10 runs (279 atoms): 787 to 3,043 s each on 16 vCPUs (AMD EPYC, Intel Xeon).", "r²SCAN relaxation of the stack in the DFT code, 10 runs (375 atoms): 302 to 831 s each on 16 vCPUs (Intel Xeon)."]}